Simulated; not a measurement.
{"formula": "Fr2KRhF6", "space_group": "Fm-3m", "property": "refractive index and optical absorption", "method": {"name": "r²SCAN by independent particles, moved to HSE06's gap, without excitons, local fields, phonons or spin–orbit coupling", "program": "dft", "known_error": "In our tests on 54 crystals with direct gaps over 1.2 eV, it missed the refractive index measured below the gap by 3% on average, while Abbe numbers were about a quarter too high, and absorption near the edge was often only half the measured."}, "notes": ["If this gap lies between the filled and the empty d levels of Rh, excitations within that shell can absorb light far below it.", "The onsets share the error of HSE06's gap. In our tests on 13 compounds of Ru, Rh or Os without moments, to which it gave under 2.3 eV, HSE06's gap was always wider than the measured one, by 0.35 eV on average.", "The remaining notes are on the crystal's structure and ground state.", "Nearly all the compounds of Fr from which the hull is built are copies of like elements' compounds, so a missing competing phase is likelier than usual.", "In our tests on compounds of Rh, Ir, Pd, Pt or Au with oxygen or a halogen, the gap in r²SCAN was typically 30 to 50% narrower than HSE06's, which may itself be too wide.", "With spin–orbit coupling a gap in r²SCAN is usually too narrow, so it needn't be nearer the real one than the gap without."], "caution": "Some of these results are doubtful; see the notes after them.", "structure": {"cell": {"a": 9.156}, "sites": [["Fr", "8c", 0.25, 0.25, 0.25], ["K", "4a", 0, 0, 0], ["Rh", "4b", 0.5, 0.5, 0.5], ["F", "24e", 0.2822, 0, 0]], "relaxed_in": "r²SCAN", "starting_structure": "a guess, made by putting other elements into another crystal's structure, with its cell estimated from like compounds, by learned potentials and a fit to DFT's volumes"}, "values": {"refractive_index_at_long_wavelengths": 1.59, "electronic_permittivity": 2.54, "refractive_index_at_589_nm": 1.61, "abbe_number": 70, "onset_of_direct_absorption_at_1_per_μm_eV": 7.65, "onset_above_band_gap_eV": 3.04, "onset_of_direct_absorption_at_10_per_μm_eV": 7.75, "direct_absorption_at_589_nm_per_μm": 0, "efficiency_of_an_ideal_solar_cell_0.5_μm_thick_by_direct_absorption_percent": 0.0}, "ground_state": {"method": "r²SCAN", "program": "dft", "energy_above_hull_meV_per_atom": 0, "magnetic_order": "none"}, "notes_on_the_results": {"notes": ["Every transition is moved up by 1.89 eV, which makes the least direct gap 4.62 eV, as in HSE06. That is also its band gap.", "The transition across r²SCAN's least direct gap, at X, is forbidden or nearly so: its Kane energy 2|p|²/m is under 0.01 eV. No transition at that point up to 3.0 eV higher has a mean Kane energy of 1 eV.", "Direct absorption that is under 1 per μm, but can still matter in a thick piece, begins at the least direct gap of 4.62 eV.", "Up to 12 eV, the mean ε₂, smoothed by 0.1 eV, has peaks of 2.1 at 8.2 eV and 7.8 at 9.0 eV.", "Spin–orbit coupling, which is left out, narrows the least direct gap by 0.12 eV, and may move the onsets by as much."]}, "run_times": {"this_property": ["HSE06 single point (10 atoms, 4×4×4 k-mesh): 6 s on 16 vCPUs (AMD EPYC).", "r²SCAN single point with independent-particle optics, 2 runs (10 atoms, 5×5×5 k-mesh): 20 s (1 k-point for the optics, 24 empty bands) and 2.5 min (43 empty bands, k·p interpolation between the k-points) on 4 vCPUs (Intel Xeon).", "Together these used 13 vCPU-minutes."]}}